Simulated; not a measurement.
{"film": "amorphous In₂O₃", "gas": "HBr", "bond": "In–O", "reaction": "In–O + HBr → In–Br + H–O", "method": "Plane-wave PAW DFT in VASP 6.6.1, at Γ, in fixed periodic cells with one molecule and no spin. The learned potential PET-MAD, with D3(BJ), proposed paths from each bond's roomiest sides, chose the bonds that DFT repeats, and chose the optimiser's steps. r²SCAN+rVV10 converged every minimum and saddle on its own forces at 400 eV, and relaxed down both sides of each saddle. Vibrations, and the energies that an outcome or a doubt quotes, are also at those settings. The other energies are single points at those structures, at 600 eV and with harder PAW datasets for most non-metals, in r²SCAN+rVV10, r²SCAN, rev-vdW-DF2 and PBE0-D3(BJ), of which the last three may prefer other structures. The top and the products were also tried as a triplet and with opposed spins, in r²SCAN+rVV10.", "cells": "The film is modelled by 6 periodic cells, with no surface, which were chosen from 8 for a low energy and a wide gap. First the learned potential PET-MAD-S 1.6 quenched them from the melt at a median of about 60 K/ps, with springs to keep hot anions from pairing. r²SCAN, in an earlier build of our DFT code, then aged each by keeping whichever of over 100 local disturbances lowered it, and r²SCAN+rVV10 relaxed it to zero stress. This record uses 3 of them, with their atoms relaxed again in VASP.", "atoms_in_a_cell": {"In": 42, "O": 63}, "check_against_measurements": "These reactions missed our check against the literature, which is thin, and covers only H₂O and H₂ at Si–O, Ge–O, Si–Si and Si–N. With zero-point energies, r²SCAN+rVV10's lowest energies of reaction were 0.5 to 1.6 eV under four measured enthalpies, in silica, a sodium silicate and amorphous silicon, with one sign right. That mean error of 1.1 eV, or 530% of their size, misses both our first mark of 35% and the looser 0.3 eV that replaced it. Looking afterwards, we found each measured value between our lowest and typical ones, so these quickly made cells' most strained bonds are probably weaker than those that such measurements see. Only two of three measured orders were right, as H₂ came out harder to free from silicon than from its nitride. Two barriers met their mark of 25% on average, which says little: H₂'s release from silicon was 36% too high, and SiO₂'s typical barrier for H₂O matched a value that a model only extrapolates from the growth of cracks.", "known_errors": "In 14 such reactions of small molecules, all four functionals put the top too low against CCSD(T), by 0.16 to 0.23 eV on average (12 to 18%). So their agreement doesn't bound the error, and a rate may be 10³ to 10⁴ times too high at 25 °C, though tunnelling would raise the true one. Their energies of reaction were 0.03 to 0.05 eV off (4 to 8%). At 26 bonds in films, none of them a sulphide or selenide, our second DFT code agreed in r²SCAN+rVV10 to about 0.01 eV (1 to 2%). So did a 2×2×2 mesh, but for In₂O₃ and silicon's Si–Si, where it was 0.05 to 0.08 eV higher (3 to 13%). The search can miss the molecule's lowest pose near a bond, which leaves a barrier too low. The rest is by the learned potential. In a cell twice as wide, tops moved by 0.05 eV on average (3%) and products by 0.08 eV (13%), mostly down. The choice of random bonds leaves a typical value unsure by about 0.2 eV (11% of a top, and 27% of an energy of reaction), and a lowest value depends on these cells' few most strained bonds. The search is less sure in a film with a metal. In three of six such cases, twice the effort found a top or products 0.3 to 0.4 eV lower (about half the lowest values' mean size). It moved medians by up to 0.4 eV (45% of their mean size) for H₂O, and by up to 1.9 eV (160%) for HBr in Al₂O₃, so a large molecule's typical values in a dense film mean little.", "definitions": "The molecule H–Y splits across one of the film's bonds M–X, to give M–Y and X–H. Here M is In, X is O, and Y is the molecule's Br. At a metal, Y usually ends among several cations, of which M is only one and needn't be the nearest, so a film's different bonds can give much the same products. Energies over the free gas include the strain of making room in a cell of fixed volume, which a surface would spare, and which can outweigh the bonds' own energies in a dense film or for a large molecule. The molecule reacts alone, inside the film. A second molecule, a surface, a charge or a radical can lower the barrier greatly. Other reactions, as where H goes to an atom that isn't bonded to M, weren't searched, and may be easier or end lower. These products too may lie lower once they have moved further apart. The top is the path's highest saddle, and the barrier counts from the lowest minimum found before it, which is usually the intact molecule near the bond or bound to M. Its way through the film to that minimum isn't included, and may be the slower step. The potential also proposed other forms of the molecule and of the products near the path's two ends, and the ways between those and the path weren't followed. The energy of reaction is that of the products' lowest form found. Where the film relaxed lower once the gas was taken away, energies count from that. Rates are for one bond, by harmonic transition-state theory, with no tunnelling or back reaction. Only the molecule, M, X and X's own H vibrate, none more softly than 60 cm⁻¹. A prefactor goes with the barrier as given, and so holds the zero-point term. The rate at 1 bar is the rate once there times the chance that a molecule is there, in equilibrium with an ideal gas, and free energies have each gas at 1 bar. The film needn't last at these temperatures.", "search": "The cells have 700 such bonds. The potential searched 24 at random, and 24 more whose tops or products were their cell's lowest in a quicker look at the rest. At the random ones it found the molecule falling apart once it was put there at 14, the molecule splitting at another bond first at 5, products that didn't last at 3 and other bonds reacting too or instead at 2. Those counts aren't DFT's.", "summary_eV": {"the lowest top over the free gas": {"note": "Of the 6 bonds studied, the molecule falls apart from a start with the bond already open at 3, falls apart with no barrier once it's put there at 2 and splits at another bond first at 1. The lowest start from which it falls apart lies about 2.3 eV over the free gas, in r²SCAN+rVV10. By the potential, the molecule splits at another bond first at 5 of 24 random bonds, so it may have easier ways to react."}, "the barrier at the bond with the lowest top": {"note": "Of the 6 bonds studied, the molecule falls apart from a start with the bond already open at 3, falls apart with no barrier once it's put there at 2 and splits at another bond first at 1. By the potential, the molecule splits at another bond first at 5 of 24 random bonds, so it may have easier ways to react."}, "the lowest energy of reaction": {"r²SCAN+rVV10": -0.39, "r²SCAN": 0.07, "rev-vdW-DF2": 0.12, "PBE0-D3(BJ)": -0.68, "note": "M and X stay bonded."}, "a typical top over the free gas": {"note": "Of the 3 typical bonds studied, the molecule falls apart from a start with the bond already open at 2 and falls apart with no barrier once it's put there at 1."}, "a typical barrier": {"note": "None is given at a metal, where it would mostly measure dragging a bound molecule from another cation to a crowded bond."}, "a typical energy of reaction": {"r²SCAN+rVV10": 1.37, "r²SCAN": 1.81, "rev-vdW-DF2": 1.84, "PBE0-D3(BJ)": 0.92, "note": "It's over 3 bonds. The potential found a path of this reaction's own at only 14 of 24 random bonds. M and X stay bonded at 1 of them. A doubt at one of them: It isn't known whether the film goes back to what it was once the gas is taken away. A doubt at one of them: In the products, the gap nearly closes, so a single determinant may be unreliable."}}, "methods_agree_on": {"the sign of the lowest energy of reaction": false, "the sign of a typical energy of reaction": true, "the order of their energies of reaction": false}, "bonds": [{"cell": 1, "atoms_M_and_X": [42, 75], "chosen_for": "being typical", "outcome": "With the bond already open, the molecule falls apart. It was let go from a structure that the potential had relaxed with the molecule held together, which is no minimum, and which r²SCAN+rVV10 at 400 eV puts about 3.8 eV over the free gas. ", "over_the_free_gas_and_the_bare_film_eV": {"products": {"r²SCAN+rVV10": 1.54, "r²SCAN": 1.92, "rev-vdW-DF2": 2.34, "PBE0-D3(BJ)": 0.72}}, "r²SCAN+rVV10": {"zero-point_energies_to_add_eV": {"products": 0.19}, "bare_film": {"M's_neighbours_Å": "O 2.13, O 2.16, O 2.21, O 2.22, O 2.24, O 2.28", "X's_neighbours_Å": "In 2.23, In 2.24, In 2.31, In 2.57", "angles_at_X_from_M_degrees": [90, 110, 167], "distances_Å": {"M–X": 2.24}, "Bader_charges": {"M": 1.9, "X": -1.32}, "gap_at_Γ_eV": {"r²SCAN+rVV10": 1.13, "PBE0-D3(BJ)": 2.84}}, "products": {"distances_Å": {"M–X": 3.47, "M–Y": 2.62, "Y–H": 2.14, "X–H": 0.98}, "Bader_charges": {"M": 1.86, "X": -1.3, "Y": -0.58, "H": 0.59}, "Y's_neighbours_Å": "In 2.62, In 2.72, In 2.92, In 3.05, In 3.08", "other_bonds_changed": {"made": {"In–O": 9, "In–O(X)": 1, "In–Br(Y)": 3, "In(M)–O": 1}, "parted": {"In–O": 9, "In–O(X)": 2, "In(M)–O": 1}}, "gap_at_Γ_eV": {"r²SCAN+rVV10": 1.12, "PBE0-D3(BJ)": 2.84}}, "atoms_about_M_in_the_products_Å": "In(M) 0.00 0.00 0.00; O 1.83 0.78 0.53; O -1.35 -1.46 -0.52; O 0.90 -0.81 -1.72; O -1.11 1.13 -1.48; O -0.65 1.69 1.36; Br(Y) 0.85 -1.17 2.19; H(H) 2.11 -1.97 0.66; In -0.71 2.85 -0.48; In 0.20 -3.01 -1.24; O(X) 2.29 -2.61 -0.06; In 2.91 -1.31 -1.81; O 1.74 -3.10 -2.68; In -0.91 -1.29 4.26; In 0.67 -4.08 2.34; O -0.48 -3.22 3.85; O 1.81 -1.32 4.77; O 2.82 -3.45 2.91; In 3.50 -4.18 0.90", "rates": {"25 °C": {"free_energy_of_reaction_eV": 2.21}, "400 °C": {"free_energy_of_reaction_eV": 2.85}, "900 °C": {"free_energy_of_reaction_eV": 3.68}}}, "doubts": ["It isn't known whether the film goes back to what it was once the gas is taken away."]}, {"cell": 2, "atoms_M_and_X": [19, 63], "chosen_for": "being typical", "outcome": "With the bond already open, the molecule falls apart. It was let go from a structure that the potential had relaxed with the molecule held together, which is no minimum, and which r²SCAN+rVV10 at 400 eV puts about 3.7 eV over the free gas. The products' lowest form is 0.49 eV under the path's own end.", "over_the_free_gas_and_the_bare_film_eV": {"products": {"r²SCAN+rVV10": 1.05, "r²SCAN": 1.54, "rev-vdW-DF2": 1.23, "PBE0-D3(BJ)": 1.0}}, "r²SCAN+rVV10": {"zero-point_energies_to_add_eV": {"products": 0.17}, "bare_film": {"M's_neighbours_Å": "O 2.10, O 2.13, O 2.17, O 2.19, O 2.21, O 2.23", "X's_neighbours_Å": "In 2.14, In 2.14, In 2.16, In 2.19", "angles_at_X_from_M_degrees": [97, 98, 99], "distances_Å": {"M–X": 2.19}, "Bader_charges": {"M": 1.93, "X": -1.27}, "gap_at_Γ_eV": {"r²SCAN+rVV10": 1.03, "PBE0-D3(BJ)": 2.79}}, "products": {"distances_Å": {"M–X": 3.83, "M–Y": 2.88, "Y–H": 4.47, "X–H": 1.0}, "Bader_charges": {"M": 1.84, "X": -1.28, "Y": -0.61, "H": 0.64}, "Y's_neighbours_Å": "In 2.76, In 2.88, In 2.94, In 3.10", "other_bonds_changed": {"made": {"In–O": 9, "In(M)–O": 2, "In–Br(Y)": 2}, "parted": {"In–O": 4, "In(M)–O": 2}}, "gap_at_Γ_eV": {"r²SCAN+rVV10": 0.84, "PBE0-D3(BJ)": 2.46}}, "atoms_about_M_in_the_products_Å": "In(M) 0.00 0.00 0.00; O 0.83 -1.37 1.33; O -0.35 1.95 0.67; O -0.61 -1.77 -1.15; O 0.29 0.69 -2.14; O -1.87 -0.71 1.09; Br(Y) 2.87 0.05 -0.32; In 2.44 -0.59 2.33; In -0.55 3.75 -0.55; O(X) 1.45 3.35 -1.17; In 2.01 1.75 -3.04; O 3.07 2.20 1.71; O 2.83 -0.46 -3.06; In 3.35 2.95 -0.22; H(H) 1.78 4.21 -1.56; O 3.83 2.52 -2.22; O 1.31 3.54 -4.09; O -0.20 5.97 -0.99; O 3.10 5.42 -1.69", "rates": {"25 °C": {"free_energy_of_reaction_eV": 1.67}, "400 °C": {"free_energy_of_reaction_eV": 2.26}, "900 °C": {"free_energy_of_reaction_eV": 3.04}}}}, {"cell": 2, "atoms_M_and_X": [29, 75], "chosen_for": "a low top", "outcome": "Once put beside the bond, the molecule falls apart with no barrier. It was let go from a structure that the potential had relaxed with the molecule held together, which is no minimum, and which r²SCAN+rVV10 at 400 eV puts about 2.4 eV over the free gas. M and X stay bonded in the products.", "over_the_free_gas_and_the_bare_film_eV": {"products": {"r²SCAN+rVV10": 0.24, "r²SCAN": 0.71, "rev-vdW-DF2": 0.6, "PBE0-D3(BJ)": 0.05}}, "r²SCAN+rVV10": {"zero-point_energies_to_add_eV": {"products": 0.17}, "bare_film": {"M's_neighbours_Å": "O 2.05, O 2.06, O 2.09, O 2.13, O 2.21", "X's_neighbours_Å": "In 2.06, In 2.07, In 2.10", "angles_at_X_from_M_degrees": [119, 122], "distances_Å": {"M–X": 2.06}, "Bader_charges": {"M": 1.91, "X": -1.27}, "gap_at_Γ_eV": {"r²SCAN+rVV10": 1.03, "PBE0-D3(BJ)": 2.79}}, "products": {"distances_Å": {"M–X": 2.12, "M–Y": 3.04, "Y–H": 2.66, "X–H": 1.0}, "Bader_charges": {"M": 1.95, "X": -1.32, "Y": -0.61, "H": 0.64}, "Y's_neighbours_Å": "In 2.70, In 2.82, In 3.04, In 3.20, In 3.24", "other_bonds_changed": {"made": {"In–O": 4, "In–Br(Y)": 2}, "parted": {"In–O": 5, "In–O(X)": 1}}, "gap_at_Γ_eV": {"r²SCAN+rVV10": 0.73, "PBE0-D3(BJ)": 2.48}}, "atoms_about_M_in_the_products_Å": "In(M) 0.00 0.00 0.00; O 1.87 -0.56 -0.62; O -1.71 0.94 0.72; O(X) -1.12 0.11 -1.80; O 1.02 1.51 1.27; O -0.40 -2.17 -0.35; O 0.59 -1.04 2.18; H(H) -1.67 0.95 -1.76; Br(Y) 0.44 2.56 -1.58; In 2.40 2.77 0.43; In -1.82 -2.63 -1.85; O -0.07 -2.04 -3.13; In -1.08 -0.18 -3.86; O -3.02 1.72 -2.01; In -3.10 2.60 -0.10; In -3.83 -0.21 -1.56; O -2.88 -1.30 -3.17; In 1.93 2.30 -3.81; O 2.98 3.70 -2.68", "rates": {"25 °C": {"free_energy_of_reaction_eV": 0.87}, "400 °C": {"free_energy_of_reaction_eV": 1.47}, "900 °C": {"free_energy_of_reaction_eV": 2.26}}}, "doubts": ["Some of these results are doubtful; see the notes after them."], "notes_on_the_results": {"doubts": ["With the gas taken from the path's start, the film relaxes to a form 0.82 eV over its first, so energies over the bare film may be too high by as much."]}}, {"cell": 3, "atoms_M_and_X": [17, 70], "chosen_for": "a low top", "outcome": "With the bond already open, the molecule falls apart. It was let go from a structure that the potential had relaxed with the molecule held together, which is no minimum, and which r²SCAN+rVV10 at 400 eV puts about 2.3 eV over the free gas. ", "over_the_free_gas_and_the_bare_film_eV": {"products": {"r²SCAN+rVV10": 0.65, "r²SCAN": 1.1, "rev-vdW-DF2": 1.1, "PBE0-D3(BJ)": 0.3}}, "r²SCAN+rVV10": {"zero-point_energies_to_add_eV": {"products": 0.18}, "bare_film": {"M's_neighbours_Å": "O 2.08, O 2.11, O 2.16, O 2.16, O 2.24", "X's_neighbours_Å": "In 2.17, In 2.18, In 2.24, In 2.29", "angles_at_X_from_M_degrees": [97, 101, 135], "distances_Å": {"M–X": 2.24}, "Bader_charges": {"M": 1.89, "X": -1.28}, "gap_at_Γ_eV": {"r²SCAN+rVV10": 1.18, "PBE0-D3(BJ)": 2.91}}, "products": {"distances_Å": {"M–X": 3.48, "M–Y": 2.7, "Y–H": 2.07, "X–H": 0.98}, "Bader_charges": {"M": 1.89, "X": -1.28, "Y": -0.63, "H": 0.58}, "Y's_neighbours_Å": "In 2.70, In 2.96, In 3.02, In 3.09", "other_bonds_changed": {"made": {"In–O": 3, "In(M)–O": 1, "In–Br(Y)": 2}, "parted": {"In–O": 6}}, "gap_at_Γ_eV": {"r²SCAN+rVV10": 0.8, "PBE0-D3(BJ)": 2.46}}, "atoms_about_M_in_the_products_Å": "In(M) 0.00 0.00 0.00; O -0.94 1.80 -0.28; O 1.30 -1.45 0.76; O -0.02 -0.96 -1.95; O 0.94 1.30 1.58; O -2.06 -0.93 -0.29; Br(Y) 2.32 0.64 -1.24; H(H) 0.70 1.60 -2.10; O(X) 0.19 2.02 -2.82; In 2.15 2.83 0.73; In -0.89 0.33 -3.60; In -1.54 3.20 -1.74; O -2.46 1.62 -2.87; O 2.67 3.60 -1.17; In 1.41 3.81 -2.92; O -0.06 4.70 -1.77; O 5.01 0.88 -1.50; O -0.74 1.36 -5.51; O 2.52 2.68 -4.39; O 0.03 4.33 -4.61", "rates": {"25 °C": {"free_energy_of_reaction_eV": 1.29}, "400 °C": {"free_energy_of_reaction_eV": 1.91}, "900 °C": {"free_energy_of_reaction_eV": 2.71}}}}, {"cell": 3, "atoms_M_and_X": [27, 76], "chosen_for": "being typical", "outcome": "Once put beside the bond, the molecule falls apart with no barrier. It was let go from a structure that the potential had relaxed with the molecule held together, which is no minimum, and which r²SCAN+rVV10 at 400 eV puts about 3.7 eV over the free gas. The products' lowest form is 0.62 eV under the path's own end. M and X stay bonded in the products.", "over_the_free_gas_and_the_bare_film_eV": {"products": {"r²SCAN+rVV10": 1.53, "r²SCAN": 1.96, "rev-vdW-DF2": 1.95, "PBE0-D3(BJ)": 1.04}}, "r²SCAN+rVV10": {"zero-point_energies_to_add_eV": {"products": 0.17}, "bare_film": {"M's_neighbours_Å": "O 2.04, O 2.11, O 2.23, O 2.23, O 2.23, O 2.38", "X's_neighbours_Å": "In 2.11, In 2.15, In 2.23, In 2.30", "angles_at_X_from_M_degrees": [101, 103, 114], "distances_Å": {"M–X": 2.23}, "Bader_charges": {"M": 1.95, "X": -1.26}, "gap_at_Γ_eV": {"r²SCAN+rVV10": 1.18, "PBE0-D3(BJ)": 2.91}}, "products": {"distances_Å": {"M–X": 2.23, "M–Y": 2.85, "Y–H": 3.99, "X–H": 1.02}, "Bader_charges": {"M": 1.92, "X": -1.32, "Y": -0.54, "H": 0.64}, "Y's_neighbours_Å": "In 2.62, In 2.67, In 2.85, In 3.14, In 3.16", "other_bonds_changed": {"made": {"In–O": 8, "In–Br(Y)": 2}, "parted": {"In–O": 9, "In–O(X)": 1, "In(M)–O": 1}}, "gap_at_Γ_eV": {"r²SCAN+rVV10": 0.41, "PBE0-D3(BJ)": 2.06}}, "atoms_about_M_in_the_products_Å": "In(M) 0.00 0.00 0.00; O -2.03 0.32 -0.05; O 0.57 -0.97 -1.78; O 1.72 -0.72 1.02; O -0.66 -2.07 0.35; O(X) 0.67 2.03 0.65; H(H) 0.87 1.98 1.65; Br(Y) -0.48 1.86 -2.10; O -1.76 1.58 2.73; In -2.98 1.68 -1.30; In 2.81 0.55 2.38; O 2.04 2.20 -2.23; O -2.38 -0.19 -2.97; O 1.35 1.81 3.09; In 2.69 2.90 -0.36; In -0.34 4.04 0.65; In -0.28 0.95 4.00; O -2.06 3.68 -0.67; O 3.73 2.28 1.45; O 1.40 4.57 -0.25; In -0.30 3.01 -4.51; O 0.74 4.84 2.45; O -2.36 3.21 -3.96", "rates": {"25 °C": {"free_energy_of_reaction_eV": 2.17}, "400 °C": {"free_energy_of_reaction_eV": 2.8}, "900 °C": {"free_energy_of_reaction_eV": 3.63}}}, "doubts": ["Some of these results are doubtful; see the notes after them."], "notes_on_the_results": {"doubts": ["In the products, the gap nearly closes, so a single determinant may be unreliable."]}}, {"cell": 3, "atoms_M_and_X": [39, 55], "chosen_for": "a low top and low products", "outcome": "By DFT, the molecule splits at another bond first, so only these products are given, as DFT relaxed them from the potential's. M and X stay bonded in the products.", "over_the_free_gas_and_the_bare_film_eV": {"products": {"r²SCAN+rVV10": -0.39, "r²SCAN": 0.07, "rev-vdW-DF2": 0.12, "PBE0-D3(BJ)": -0.68}}, "r²SCAN+rVV10": {"zero-point_energies_to_add_eV": {"products": 0.12}, "bare_film": {"M's_neighbours_Å": "O 2.04, O 2.07, O 2.12, O 2.14, O 2.35", "X's_neighbours_Å": "In 2.07, In 2.12, In 2.20", "angles_at_X_from_M_degrees": [93, 115], "distances_Å": {"M–X": 2.07}, "Bader_charges": {"M": 1.88, "X": -1.25}, "gap_at_Γ_eV": {"r²SCAN+rVV10": 1.18, "PBE0-D3(BJ)": 2.91}}, "products": {"distances_Å": {"M–X": 2.16, "M–Y": 2.69, "Y–H": 3.37, "X–H": 1.14}, "Bader_charges": {"M": 1.88, "X": -1.32, "Y": -0.6, "H": 0.62}, "Y's_neighbours_Å": "In 2.69, In 2.82, In 2.91, In 3.08, In 3.24", "other_bonds_changed": {"made": {"In–O(X)": 1, "In–Br(Y)": 2}, "parted": {"In–O(X)": 1, "In–O": 2}}, "gap_at_Γ_eV": {"r²SCAN+rVV10": 1.28, "PBE0-D3(BJ)": 3.0}}, "atoms_about_M_in_the_products_Å": "In(M) 0.00 0.00 0.00; O 0.59 0.09 -1.94; O 1.24 1.53 0.64; O -1.92 0.70 0.56; O(X) 0.17 -0.52 2.09; O 2.10 -1.22 0.63; Br(Y) -1.47 -2.25 0.00; H(H) -0.57 -0.81 2.91; In 2.21 0.32 2.23; In 0.72 -2.53 1.75; In -2.49 0.40 2.54; O -0.95 1.80 3.33; O -1.40 -0.96 3.79; In 0.32 -4.08 -1.39; O 1.81 0.01 4.34; O -0.53 -3.77 2.88; In -0.22 0.42 4.91; O -1.23 -5.18 -0.27; In -2.12 -2.95 4.09", "rates": {"25 °C": {"free_energy_of_reaction_eV": 0.2}, "400 °C": {"free_energy_of_reaction_eV": 0.83}, "900 °C": {"free_energy_of_reaction_eV": 1.66}}}}], "run_times": ["r²SCAN+rVV10 relaxation of the film alone, in VASP, 3 runs (105 atoms): 476 to 621 s each on 16 vCPUs (Intel Xeon).", "a search for the reaction's paths with the learned potential PET-MAD and D3(BJ), 3 runs (107 atoms): 3,777 to 4,970 s each on 8 vCPUs (Intel Xeon).", "r²SCAN+rVV10 search for the saddle and its two sides, in VASP, with the learned potential PET-MAD choosing the steps, 6 runs (107 atoms): 1,619 to 2,526 s each on 16 vCPUs (AMD EPYC, Intel Xeon).", "r²SCAN+rVV10 relaxation of the products, in VASP, with the learned potential PET-MAD choosing the steps, 6 runs (107 atoms): 589 to 2,298 s each on 16 vCPUs (AMD EPYC, Intel Xeon).", "r²SCAN+rVV10 relaxation of the film once the gas is taken out, in VASP, with the learned potential PET-MAD choosing the steps, 6 runs (105 atoms): 2,939 to 27,684 s each on 16 vCPUs (AMD EPYC, Intel Xeon).", "single points in r²SCAN+rVV10, then rev-vdW-DF2, then r²SCAN, then PBE0-D3(BJ), in VASP, 10 runs (2 to 107 atoms): 338 to 17,699 s each on 16 vCPUs (AMD EPYC, Intel Xeon).", "r²SCAN+rVV10 vibrations of the reacting atoms, by finite differences, in VASP, 12 runs (105 to 107 atoms): 1,634 to 13,252 s each on 16 vCPUs (AMD EPYC, Intel Xeon).", "r²SCAN+rVV10 single points with no spin, opposed spins and as a triplet, in VASP, 6 runs (107 atoms): 2,027 to 3,100 s each on 16 vCPUs (AMD EPYC, Intel Xeon).", "r²SCAN+rVV10 relaxation and vibrations of the free gas, in VASP (2 atoms): 370 s on 16 vCPUs (AMD EPYC)."]}